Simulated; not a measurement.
{"formula": "LiCoO2", "space_group": "R-3m", "property": "relaxed structure and ground state", "method": {"name": "r²SCAN+rVV10", "program": "dft", "in_general": "The crystal is relaxed with density functional theory in a plane-wave PAW code, using r²SCAN+rVV10, with spin. That is r²SCAN, a meta-GGA functional, with the nonlocal rVV10 term for dispersion forces. DFT starts from a learned potential's guess (PET-MAD or PET-OMat) where that lies near the starting structure, and from the starting structure too where the guess goes far. A few collinear magnetic orders are tried wherever a moment survives, and the relaxation keeps the starting symmetry unless such an order lowers it. All this is at 0 K, for perfectly ordered crystals, without zero-point energy, spin–orbit coupling or a Hubbard U."}, "structure": {"cell": {"a": 2.802, "c": 13.874}, "sites": [["Li", "3a", 0, 0, 0], ["Co", "3b", 0, 0, 0.5], ["O", "6c", 0, 0, 0.24]], "relaxed_in": "r²SCAN+rVV10", "starting_structure": "a measured one from the Crystallography Open Database", "before_relaxation": {"space_group": "R-3m", "cell": {"a": 2.815, "c": 14.052}, "sites": [["Li", "3a", 0, 0, 0], ["Co", "3b", 0, 0, 0.5], ["O", "6c", 0, 0, 0.2397]]}}, "values": {"volume_Å3_per_atom": 7.86, "density_g_per_cm3": 5.17, "formation_energy_eV_per_atom": -1.795, "cohesive_energy_eV_per_atom": 4.87, "band_gap_eV": 1.91, "least_direct_gap_eV": 1.96, "magnetic_order": "none"}, "measured": ["Measured at 298 K: a = 2.815 Å and c = 14.052 Å (Lin et al., Crystal Growth & Design, 2012; COD 4505482). The relaxed volume is 2.2% smaller. In the measured cell, the relaxed fractional coordinates put every atom within 0.01 Å of its measured place."], "notes_on_the_results": {"notes": ["Relaxed LiCoO₂: space group R-3m, 4 atoms in the primitive cell, 7.86 Å³ per atom, 5.17 g/cm³", "Neighbours: Li has 6 O at 2.07 Å [LiO₆ octahedron, angles 85 to 95°]. Co has 6 O at 1.91 Å [CoO₆ octahedron, angles 86 to 94°]. O has 3 Co at 1.91 Å and 3 Li at 2.07 Å. The shortest Li–Li distance is 2.80 Å, Co–Co 2.80 Å and Li–Co 2.82 Å.", "Formation energy: −1.795 eV per atom, from bcc Li (space group Im-3m), ferromagnetic fcc Co (space group Fm-3m, lower in r²SCAN+rVV10 than its usual form) and O₂ molecules.", "Magnetism: no moments. No lower state came from starting with parallel or opposed spins.", "Band gap (r²SCAN+rVV10): 1.91 eV, indirect, from a point near k = (0.19, 0, 1.33) to a point near k = (0.27, 0, 1.13). At their nearest, the two edges' k-points lie 0.22 Å⁻¹ apart. The least direct gap is 1.96 eV, at a point near k = (0.24, 0, 1.14). Here k is in the reciprocal axes of the conventional cell."]}, "run_times": {"this_calculation": ["r²SCAN+rVV10 single point, 8 runs: from 2 s (4 atoms, 196 k-points, light settings) to 10 s (8 atoms, 256 k-points, spin-polarised, light settings) on 4 vCPUs (Intel Xeon), summing to 51 s.", "r²SCAN+rVV10 relaxation (4 atoms, 256 k-points, 5 steps): 6 s on 4 vCPUs (Intel Xeon).", "r²SCAN+rVV10 single point with band energies, 2 runs (4 atoms, 256 k-points): 3 s (bands at 182 k-points) and 3 s (bands at 25 k-points) on 4 vCPUs (Intel Xeon).", "Together these used 4.2 vCPU-minutes."]}}